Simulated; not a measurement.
{"formula": "CsPO2N2H4", "space_group": "P4_32_12", "property": "lattice thermal conductivity", "of": {"temperature_K": 300}, "method": {"name": "the phonons' Boltzmann equation with three-phonon, four-phonon and isotope scattering, and wave-like tunnelling between branches, on forces from r²SCAN", "program": "The DFT code, phono3py 4.13 and FourPhonon 1.3, with our own scripts for the force constants", "known_error": "In our tests near 300 K, some in PBEsol, crystals that were too anharmonic for this method or had imaginary modes came out at 0.3 to 4 times the measured value."}, "notes": ["The crystal is taken as perfectly ordered, and any mixing of its elements on one kind of site, as in a solid solution, would usually lower the conductivity, and greatly if their masses differ widely.", "Wavevectors q are in the reciprocal axes of the conventional cell.", "The remaining notes are on the crystal's structure and ground state.", "The gap in r²SCAN is typically 20 to 30% too narrow, by our tests."], "caution": "Some of these results are doubtful; see the notes after them.", "structure": {"cell": {"a": 5.603, "c": 15.452}, "sites": [["Cs", "4a", 0.1421, 0.1421, 0], ["P", "4a", 0.6015, 0.6015, 0], ["O", "8b", 0.1354, 0.1458, 0.7931], ["N", "8b", 0.1344, 0.691, 0.1717], ["H", "8b", 0.0173, 0.3726, 0.441], ["H", "8b", 0.2139, 0.2177, 0.6136]], "relaxed_in": "r²SCAN", "starting_structure": "a calculated one from the Materials Project"}, "values": {"conductivity_W_per_m_K": null}, "ground_state": {"method": "r²SCAN", "program": "dft", "energy_above_hull_meV_per_atom": 0, "magnetic_order": "none"}, "notes_on_the_results": {"notes": ["The conductivity isn't settled, since the calculation gives its phonons a mean width of 8.8% of their frequencies, which is too wide for the method, whose limit is 8%. That width may be the method's error, since the crystal has stiff bonds, with phonons up to 3476 cm⁻¹, and where such bonds swing, as in a molecular ion, this method can overstate four-phonon scattering. Without four-phonon scattering, whose calculated rates are unsure once they are so high, the mean width would be 3.6%. The fitted force constants give no imaginary phonon.", "The solution itself came to 0.98 W/(m K), as a mean over directions. That and the figures below may be far off, and count as no values. In our tests, crystals that were too anharmonic mostly came out at 0.4 to 0.9 times their measured conductivities, but CuI at 4 times. The force constants were fitted to the forces in 36 randomly displaced supercells, with Born charges found by perturbation theory with r²SCAN.", "By direction, the solution came to 1.10 W/(m K) in the plane of a and b, and 0.75 along c.", "The heat capacity is 1.74 MJ/(m³ K). In displacements as large as classical thermal motion's, the cubic forces are 16% of the harmonic ones. The strongest bonds set that figure, which says little of a loosely held atom. Over all the modes, most of which carry little heat, the phonons' widths are on average 8.8% of their frequencies, and would be 3.6% without four-phonon scattering. Four-phonon collisions make 15% of the scattering of those that carry the heat.", "Half of the heat is carried by phonons below 31 cm⁻¹, and nine tenths below 67, in a spectrum that reaches 3476 and whose widest gap runs from 1625 to 3356. Half is carried by free paths of over 9.9 nm, in modes that hold 0.64% of the heat capacity. Half is carried by phonons that are faster than 1.7 km/s, and half by those that live longer than 5.5 ps. These medians follow whichever modes still carry the heat, so more scattering can raise them.", "By frequency, in steps of 20 cm⁻¹ from zero, the shares of the heat are 19, 48, 18, 6, 2, 2 and 1%, with 4% above 140. By branch, counted from the lowest at each wavevector, the first 6 carry 22, 27, 13, 5, 12 and 2%, and the other 114 together 19%.", "These are the 8 modes with the largest shares of the heat on this mesh of 147 wavevectors, each with its number of equivalent wavevectors, its frequency, speed and lifetime, and their joint share: branch 1 at q = (1/7, 0, 0), ×4, 15 cm⁻¹, 1.8 km/s, 23 ps, 7.2%; branch 5 at q = (1/7, 0, 1/3), ×8, 36 cm⁻¹, 2.7 km/s, 5.8 ps, 6.5%; branch 3 at q = (1/7, 0, 0), ×4, 29 cm⁻¹, 3.2 km/s, 6.9 ps, 6.3%; branch 2 at q = (1/7, 0, 1/3), ×8, 24 cm⁻¹, 2.1 km/s, 8.8 ps, 6.0%; branch 2 at q = (0, 0, 1/3), ×2, 13 cm⁻¹, 1.6 km/s, 54 ps, 5.7%; branch 2 at q = (1/7, 0, 0), ×4, 22 cm⁻¹, 2.4 km/s, 10 ps, 5.6%; branch 1 at q = (0, 0, 1/3), ×2, 12 cm⁻¹, 1.7 km/s, 38 ps, 4.4%; branch 2 at q = (2/7, 1/7, 1/3), ×16, 38 cm⁻¹, 1.7 km/s, 3.5 ps, 2.3%. The modes nearest Γ also stand for the longer waves that the mesh misses, so their shares, and those of the lowest frequencies, depend on the mesh.", "It would be 11% higher without four-phonon scattering, the same with one isotope of each element, and the same by relaxation times, which treat every collision as resisting the flow. Tunnelling between modes gives 50% of it, or 0.49 W/(m K), which is left out of the shares of the heat above. Our own correction for the longest sound waves, which phono3py's mesh samples poorly, gives 10% of the conductivity. In grains of 100 nm, whose walls scatter every phonon, it is 0.90 W/(m K), or 92% as much. That includes 0.49 W/(m K) of tunnelling, which was calculated again with the walls' scattering added to the modes' widths. Of the heat in those grains, tunnelling aside, half is carried below 35 cm⁻¹ and nine tenths below 84, and the lowest three branches carry 58%. With tunnelling, the conductivity within such a grain is 1.02 W/(m K) along a, 1.02 along b and 0.66 along c. Tunnelling isn't calculated again for the mean values without four-phonon scattering and with one isotope of each element, but is held at 0.49 W/(m K).", "By the fitted force constants, the lowest optical mode at Γ is 29 cm⁻¹, moving the atoms mostly perpendicular to c, with 63% of its kinetic energy on Cs, 14% on O, 12% on P and 10% on N; and the lowest mode of the waves that double the cell, at Z, is 17 cm⁻¹, moving the atoms mostly perpendicular to c, with 59% of its kinetic energy on Cs, 14% on O, 13% on P and 12% on N. Under 40 cm⁻¹ the fit can be off by tens of cm⁻¹, and can hide a weak instability. A mode can be low because its atoms are heavy, so these shares needn't show which atom is held most loosely.", "At 300 K its phonons are strongly damped. Heat then also shifts their frequencies, which is left out, and can change the value by a third or more. The widths and the four-phonon share may be too high, and the conductivity too low, since the crystal has stiff bonds, with phonons up to 3476 cm⁻¹, and where such bonds swing, as in a molecular ion, this method can overstate four-phonon scattering. Hydrogen's zero-point motion is large, and its effect on the force constants is left out. In our test, r²SCAN gave LiH 1.5 times its measured conductivity, and NaH 3 times a pressed pellet's.", "A separate calculation of its harmonic spectrum, by frozen waves, found no imaginary mode at its own wavevectors."]}, "run_times": {"this_property": ["Drawing of randomly displaced supercells: 5 s on 4 vCPUs (AMD EPYC).", "r²SCAN single point, 40 runs: from 8 s (120 atoms, 2 k-points) to 29 s (200 atoms, 3 k-points) on 16 vCPUs (AMD EPYC), summing to 11 min.", "r²SCAN DFPT permittivity and Born charges with their ground state (40 atoms, 16 k-points, further k-points of its own for the field's response): 20 s on 16 vCPUs (AMD EPYC).", "phono3py and FourPhonon, phonon Boltzmann transport with three-phonon scattering and randomly sampled four-phonon processes, after a fit of force constants to given forces (40 atoms, 147 three-phonon q-points): 7.1 min on 16 vCPUs (AMD EPYC).", "Together these used 4.8 vCPU-hours."]}}